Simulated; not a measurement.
{"formula": "SrPb2HgF8", "space_group": "Pmmm", "property": "effective masses", "method": {"name": "r²SCAN without spin–orbit coupling or phonons, as the bare bands' conductivity masses, averaged over each edge's carriers at 300 K", "program": "The DFT code and BoltzTraP2 26.3.1", "known_error": "We have no test on bands as narrow as its holes', whose masses depend strongly on the functional, and whose real carriers often hop as small polarons, while in our tests the electrons' masses of 12 semiconductors were 8% off HSE06's."}, "notes": ["A carrier's mass is the harmonic mean over directions.", "The distance to the next band is the least at one k-point, among the states within 0.1 eV of the edge.", "Spin–orbit coupling on its heavy atoms can change the masses markedly.", "Coordinates of k are in the reciprocal axes of the conventional cell.", "The remaining notes are on the crystal's structure and ground state.", "Without spin–orbit coupling, the gap in r²SCAN of a halide of Tl or Pb is typically about 10% too narrow."], "values": {"electron_mass_mₑ": 0.94, "electron_masses_by_direction_mₑ": {"along a": 0.72, "along b": 0.99, "along c": 1.3}, "electron_density_of_states_mass_mₑ": 0.91, "effective_density_of_conduction_states_at_300_K_per_cm3": 2.2e+19, "conduction_bottom_at": "zone-boundary point k = (0, 0.5, 0)", "distance_to_the_next_conduction_band_eV": 2.46, "hole_mass_mₑ": 3.6, "hole_masses_by_direction_mₑ": {"along b": 2.3, "along c": 3.6, "along a": 8.2}, "hole_density_of_states_mass_mₑ": 6.2, "effective_density_of_valence_states_at_300_K_per_cm3": 3.9e+20, "valence_top_at": "zone-boundary point k = (0, 0.5, 0)", "distance_to_the_next_valence_band_eV": 0.01}, "structure": {"cell": {"a": 4.094, "b": 5.818, "c": 8.154}, "sites": [["Sr", "1a", 0, 0, 0], ["Pb", "2t", 0.5, 0.5, 0.2562], ["Hg", "1c", 0, 0, 0.5], ["F", "2o", 0.5, 0.2456, 0], ["F", "2p", 0.5, 0.2358, 0.5], ["F", "4u", 0, 0.24, 0.2584]], "relaxed_in": "r²SCAN", "starting_structure": "a calculated one from the Alexandria database"}, "ground_state": {"method": "r²SCAN", "program": "dft", "energy_above_hull_meV_per_atom": 3, "magnetic_order": "none"}, "run_times": {"this_property": ["r²SCAN single point with band energies (12 atoms, 48 k-points, bands at 60 k-points): 14 s on 4 vCPUs (Intel Xeon).", "r²SCAN single point with band energies, 4 runs (12 atoms, 48 k-points): from 8 s (bands at 195 k-points) to 18 s (bands at 320 k-points) on 16 vCPUs (Intel Xeon), summing to 50 s.", "BoltzTraP2, band interpolation and Boltzmann transport (12 atoms, 3 bands, 493 irreducible k-points): 4 s on 4 vCPUs (AMD EPYC).", "Together these used 15 vCPU-minutes."]}}